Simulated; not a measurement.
{"formula": "CoSnS", "space_group": "P2_1/c", "property": "lattice thermal conductivity", "of": {"temperature_K": 300}, "method": {"name": "the phonons' Boltzmann equation with three-phonon, four-phonon and isotope scattering, and wave-like tunnelling between branches, on forces from r²SCAN", "program": "The DFT code, phono3py 4.13 and FourPhonon 1.3, with our own scripts for the force constants", "known_error": "In our test of r²SCAN near 300 K on 44 crystals that are bonded in three dimensions, it lay typically 13% above single crystals' measured values and 50% above polycrystals', and one in ten was off by a factor of 2."}, "notes": ["The conductivity is a mean over directions, for the perfect lattice as it is at 0 K, whether or not that survives to this temperature.", "The force constants were fitted to the forces in 118 randomly displaced supercells, with Born charges found by perturbation theory with r²SCAN.", "The strongest bonds set the cubic forces' share, which says little of a loosely held atom.", "The carriers' medians are weighted by the heat that each mode carries, and that of the free path needn't be the product of the other two. These medians follow whichever modes still carry the heat, so more scattering can raise them.", "Branches are counted from the lowest at each wavevector.", "The phonons' mesh has 729 wavevectors, and a listed mode's share of the heat is that of all its equivalent wavevectors together. The modes nearest Γ also stand for the longer waves that the mesh misses, so their shares, and those of the lowest frequencies, depend on the mesh.", "Tunnelling between branches is in the conductivity, and is left out of the shares of the heat and of the medians.", "The grains' walls are taken to scatter every phonon. The values by axis within one grain include tunnelling.", "The crystal is taken as perfectly ordered, and any mixing of its elements on one kind of site, as in a solid solution, would usually lower the conductivity, and greatly if their masses differ widely.", "Wavevectors q are in the reciprocal axes of the conventional cell.", "The values leave out spin–orbit coupling.", "The remaining notes are on the crystal's structure and ground state.", "r²SCAN puts the magnetic metals Cr, Fe and Co too low in energy beside many of their compounds, so this crystal's energy above the hull may be too high."], "caution": "The crystal's structure or ground state is in some doubt; see the notes after the results.", "values": {"conductivity_W_per_m_K": 12, "conductivity_by_axis_W_per_m_K": {"a": 13, "b": 12, "c": 13}, "principal_conductivities_W_per_m_K": [11, 12, 14], "isotopically_pure_conductivity_W_per_m_K": 12, "conductivity_in_100_nm_grains_W_per_m_K": 5.2, "conductivity_by_axis_within_one_100_nm_grain_W_per_m_K": {"a": 5.2, "b": 5.5, "c": 5.5}, "frequency_below_which_heat_is_carried_in_100_nm_grains_cm-1": {"50%": 75, "90%": 150}, "percent_of_heat_by_the_lowest_three_branches_in_100_nm_grains": 74, "lattice_thermal_diffusivity_mm2_per_s": 5.4, "isochoric_heat_capacity_MJ_per_m3_K": 2.25, "heat_carriers": {"median_free_path_nm": 150, "median_speed_km_per_s": 3.2, "median_lifetime_ps": 40, "percent_of_heat_capacity_that_carries_half_the_heat": 0.49}, "frequency_below_which_heat_is_carried_cm-1": {"50%": 52, "90%": 107}, "percent_of_heat_by_frequency_cm-1": {"0 to 40": 35, "40 to 60": 25, "60 to 80": 19, "80 to 100": 9, "100 to 120": 3, "120 to 140": 3, "140 to 160": 1, "over 160": 4}, "percent_of_heat_by_branch": {"1": 36, "2": 24, "3": 27, "4": 2, "5": 2, "6": 0, "7 to 36": 9}, "modes_that_carry_the_most_heat": [{"branch": 3, "at": "q = (1/9, 0, −1/9)", "equivalent_wavevectors": 2, "frequency_cm-1": 40, "speed_km_per_s": 5.3, "lifetime_ps": 150, "percent_of_heat": 3.8}, {"branch": 3, "at": "q = (1/9, 0, 0)", "equivalent_wavevectors": 2, "frequency_cm-1": 39, "speed_km_per_s": 5.7, "lifetime_ps": 100, "percent_of_heat": 2.9}, {"branch": 3, "at": "q = (0, 0, 1/9)", "equivalent_wavevectors": 2, "frequency_cm-1": 38, "speed_km_per_s": 5.7, "lifetime_ps": 97, "percent_of_heat": 2.7}, {"branch": 1, "at": "q = (1/9, 1/9, −1/9)", "equivalent_wavevectors": 4, "frequency_cm-1": 31, "speed_km_per_s": 3.1, "lifetime_ps": 180, "percent_of_heat": 2.6}, {"branch": 3, "at": "q = (0, 1/9, 0)", "equivalent_wavevectors": 2, "frequency_cm-1": 37, "speed_km_per_s": 5.8, "lifetime_ps": 85, "percent_of_heat": 2.5}, {"branch": 1, "at": "q = (0, 0, 1/9)", "equivalent_wavevectors": 2, "frequency_cm-1": 20, "speed_km_per_s": 3.3, "lifetime_ps": 250, "percent_of_heat": 2.4}, {"branch": 3, "at": "q = (1/9, 1/9, 0)", "equivalent_wavevectors": 4, "frequency_cm-1": 52, "speed_km_per_s": 5.5, "lifetime_ps": 51, "percent_of_heat": 2.3}, {"branch": 3, "at": "q = (0, 1/9, 1/9)", "equivalent_wavevectors": 4, "frequency_cm-1": 52, "speed_km_per_s": 5.5, "lifetime_ps": 49, "percent_of_heat": 2.2}], "heat_capacity_weighted_anharmonic_linewidth_percent_of_frequency": 0.78, "cubic_forces_at_classical_thermal_displacements_percent_of_harmonic": 15, "four_phonon_percent_of_heat_carrying_phonons_scattering": 2, "tunnelling_percent_of_conductivity": 1}, "structure": {"cell": {"a": 6.027, "b": 5.924, "c": 6.02, "beta": 112.75}, "sites": [["Co", "4e", 0.1923, 0.0201, 0.192], ["Sn", "4e", 0.3534, 0.6351, 0.1282], ["S", "4e", 0.1436, 0.1373, 0.8278]], "relaxed_in": "r²SCAN", "starting_structure": "a guess, made by putting other elements into another crystal's structure, and relaxing or resizing it with learned potentials"}, "ground_state": {"method": "r²SCAN", "program": "dft", "energy_above_hull_meV_per_atom": 4, "magnetic_order": "none"}, "notes_on_the_results": {"notes": ["The direction of the lowest principal value lies 31° from the normal to b and c.", "The conductivity would be 2% higher without four-phonon scattering, and unchanged in the relaxation-time approximation.", "Our own correction for the longest sound waves, which phono3py's mesh samples poorly, gives 17% of the conductivity.", "By the fitted force constants, the lowest optical mode at Γ is 91 cm⁻¹, with 89% of its kinetic energy on Sn; and the lowest mode of the waves that double the cell, at q = (1/2, 0, 0), is 67 cm⁻¹, moving the atoms mostly along c, with 57% of its kinetic energy on Sn, 25% on Co and 17% on S. A mode can be low because its atoms are heavy, so these shares needn't show which atom is held most loosely.", "A separate calculation of its harmonic spectrum, by frozen waves, found no imaginary mode at its own wavevectors.", "The remaining notes are on the crystal's structure and ground state.", "An estimate puts this formula's other structure higher. It rests on a stored DFT result in the DFT code's r²SCAN+rVV10, shifted by a fit to the scale of the DFT code's r²SCAN. Only the shift depends on a structure that a learned potential relaxed.", "In r²SCAN, a gap as narrow as this crystal's is often half the real one, or less."]}, "run_times": {"this_property": ["Drawing of randomly displaced supercells: 2 s on 4 vCPUs (AMD EPYC).", "r²SCAN single point, 122 runs: from 17 s (36 atoms, 24 k-points) to 2.6 min (60 atoms, 72 k-points) on 16 vCPUs (Intel Xeon), summing to 1.7 h.", "r²SCAN DFPT permittivity and Born charges with their ground state (12 atoms, 192 k-points, further k-points of its own for the field's response): 2.8 min on 16 vCPUs (Intel Xeon).", "phono3py and FourPhonon, phonon Boltzmann transport with three-phonon scattering and randomly sampled four-phonon processes, after a fit of force constants to given forces (12 atoms, 729 three-phonon q-points): 6.5 min on 16 vCPUs (AMD EPYC).", "Together these used 30 vCPU-hours."]}}